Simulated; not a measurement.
{"formula": "GaSe2", "space_group": "P-1", "property": "dielectric response", "method": {"name": "r²SCAN perturbation theory for the field, and r²SCAN+rVV10 finite displacements for the vibrations, at 0 K", "program": "dft", "known_error": "In our tests against measurements, in r²SCAN, electronic permittivities of main-group and closed-shell compounds were typically 4% too high (65 crystals), and static ones under 20 were 4% off (85, mostly measured at room temperature)."}, "notes": ["In our tests on crystals that have gaps under 1.5 eV and no Pb or Bi, the electronic permittivity was up to 40% off.", "The indices and the reflectance, at normal incidence, hold well below the gap and above the vibrations, and the polarisability is by Clausius and Mossotti's relation. A single permittivity is a mean over directions, and the single index and the reflectance follow from the mean electronic permittivity. The principal indices are listed lowest first, and the birefringence is their spread.", "Tensors have x along a and y in the plane of a and b, and a Born tensor is that of the atom at its site's listed position, with a row for each direction of the field. An element's sites are numbered in the structure's order.", "The listed frequencies are harmonic, at Γ and transverse, with each degenerate set given once. Stability away from Γ wasn't calculated."], "caution": "Some of these results are doubtful; see the notes after them.", "values": {"static_permittivity": 9.76, "electronic_permittivity": 6.82, "ionic_permittivity": 2.94, "refractive_index": 2.61, "principal_refractive_indices": [2.431, 2.575, 2.813], "birefringence": 0.381, "reflectance_below_the_gap": 0.199, "electronic_polarisability_Å3_per_formula_unit": 12.1, "static_permittivity_tensor": [[12.5, -0.14, 0.3], [-0.14, 6.58, 0.07], [0.3, 0.07, 10.2]], "electronic_permittivity_tensor": [[6.73, 0.25, 0.41], [0.25, 5.99, 0.2], [0.41, 0.2, 7.72]], "born_charges_e": [{"site": "Ga", "mean": 2.5, "tensor": [[2.9, -0.13, 0.28], [0.02, 1.55, -0.24], [0.09, -0.76, 3.06]]}, {"site": "Se1", "mean": -0.69, "tensor": [[-0.37, 0.16, -0.05], [0.12, -0.47, 0.42], [0.04, 0.73, -1.24]]}, {"site": "Se2", "mean": -1.81, "tensor": [[-2.53, -0.03, -0.23], [-0.14, -1.08, -0.17], [-0.13, 0.04, -1.82]]}], "infrared_active_frequencies_cm-1": [41, 87, 164, 187, 246, 282], "permittivity_that_each_adds": [0.78, 0.0, 0.28, 1.15, 0.34, 0.39], "other_optical_frequencies_cm-1": [63, 85, 93, 136, 181, 196, 200, 261, 314], "highest_polar_longitudinal_frequency_cm-1": 308}, "structure": {"cell": {"a": 3.851, "b": 5.271, "c": 7.83, "alpha": 100.43, "beta": 96.9, "gamma": 96.34}, "sites": [["Ga", "2i", 0.2134, 0.5027, 0.3329], ["Se", "2i", 0.1622, 0.6969, 0.0879], ["Se", "2i", 0.3184, 0.779, 0.6308]], "relaxed_in": "r²SCAN+rVV10", "starting_structure": "a calculated one from the Alexandria database"}, "ground_state": {"method": "r²SCAN+rVV10", "program": "dft", "energy_above_hull_meV_per_atom": 89, "magnetic_order": "none"}, "notes_on_the_results": {"notes": ["Light that passes straight through the layers has indices of 2.570 and 2.765, which differ by 0.195. The least direct gap is only 0.74 eV in r²SCAN, whose gaps are usually too narrow, so the electronic permittivity and the figures that follow from it may be too large. In our tests r²SCAN's ε∞ was 7% above measurement in GaAs, but 29% in Cu₂O, whose band edge has d states.", "For a field straight across the layers the static permittivity is 6.75. Of the 2.94 that the ions add to the mean permittivity, 1.15 comes from the vibration at 187 cm⁻¹ (kinetic energy 51% Se and 49% Ga), 0.78 from that at 41 cm⁻¹ (81% Se and 19% Ga) and 0.39 from that at 282 cm⁻¹ (63% Ga and 37% Se). The polar vibrations' mean frequency, weighted by what each adds and taken over inverse squares, is 74 cm⁻¹.", "The lowest optical vibration's kinetic energy is 81% Se and 19% Ga, and the highest one's 64% Ga and 36% Se.", "The structure's symmetry forbids piezoelectricity.", "The remaining notes are on the crystal's structure and ground state.", "At its size, the gap in r²SCAN+rVV10 is typically 20 to 40% too narrow, by our tests, and can be under half the real one."]}, "run_times": {"this_property": ["r²SCAN+rVV10 finite-difference Γ-point phonons with their ground state (6 atoms, 240 k-points): 93 s on 16 vCPUs (AMD EPYC).", "r²SCAN DFPT permittivity and Born charges with their ground state (6 atoms, 240 k-points, further k-points of its own for the field's response): 7.4 min on 4 vCPUs (Intel Xeon Platinum 8375C).", "Together these used 54 vCPU-minutes."]}}